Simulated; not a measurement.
{"formula": "Ca6Mg2In", "space_group": "P-3m1", "property": "electric field gradients and quadrupole couplings", "method": {"name": "r²SCAN", "program": "dft", "known_error": "In our tests on 74 crystals, 83 quadrupole couplings of various elements lay typically 10% from the measured ones, and within 25% four times in five, though small ones can be far off."}, "notes": ["The gradients are for atoms at rest. Vzz is the tensor's principal value of largest size. A coupling is the size of eQVzz/h, for the isotope's tabulated quadrupole moment Q (Stone, IAEA, INDC(NDS)-0833, 2021). A site's number counts its element's sites in the structure's order.", "Spin–orbit coupling is left out, which can move the gradients at and beside In. In our tests it moved some heavy elements' by next to nothing, and Bi's in Bi₂Se₃ by over half."], "caution": "Some of these results are doubtful; see the notes after them.", "structure": {"cell": {"a": 5.719, "c": 10.8}, "sites": [["Ca", "2c", 0, 0, 0.3], ["Ca", "2d", "1/3", "2/3", 0.0891], ["Ca", "2d", "1/3", "2/3", 0.4441], ["Mg", "2d", "1/3", "2/3", 0.7632], ["In", "1a", 0, 0, 0]], "relaxed_in": "r²SCAN", "starting_structure": "a calculated one from the Alexandria database"}, "values": {"sites": {"Ca1": {"Vzz_1e21_V_per_m2": -1.31, "asymmetry": 0.0, "isotope": "43Ca", "quadrupole_coupling_size_MHz": 1.29, "highest_NQR_line_MHz": 0.276}, "Ca2": {"Vzz_1e21_V_per_m2": 0.34, "asymmetry": 0.0, "isotope": "43Ca", "quadrupole_coupling_size_MHz": 0.335, "highest_NQR_line_MHz": 0.072}, "Ca3": {"Vzz_1e21_V_per_m2": -1.8, "asymmetry": 0.0, "isotope": "43Ca", "quadrupole_coupling_size_MHz": 1.77, "highest_NQR_line_MHz": 0.38}, "Mg": {"Vzz_1e21_V_per_m2": -0.02}, "In": {"Vzz_1e21_V_per_m2": 3.23, "asymmetry": 0.0, "Vzz_axis": "along c (towards a neighbouring Ca)", "isotope": "115In", "quadrupole_coupling_size_MHz": 60.4, "highest_NQR_line_MHz": 10.1}}}, "ground_state": {"method": "r²SCAN", "program": "dft", "energy_above_hull_meV_per_atom": 72, "magnetic_order": "none"}, "notes_on_the_results": {"notes": ["By Löwdin's projections, In's p orbital along the axis of Vzz holds 1.01 electrons, and the two across it 1.05 each on average. These counts move charge from anions to cations, so they compare only between sites with like neighbours, and to about 0.03 electron. In our tests an imbalance of under 0.2 electron followed the gradient poorly.", "At Ca1, Ca2, Ca3 and Mg, a coarser mesh of k-points may change the gradient by up to a quarter, or by 0.04 × 10²¹ V/m² where it is small.", "At Mg the asymmetry comes out as 0.00, and 25Mg's coupling and highest NQR line as 0.107 and 0.032 MHz. Only Vzz is given as a value, and it shows only that the gradient is near zero, since in a metal so small a one may be mostly the k-mesh's noise."]}, "run_times": {"this_property": ["r²SCAN single point with electric field gradients, 2 runs (9 atoms): 9 s (726 k-points) and 15 s (1,568 k-points) on 16 vCPUs (AMD EPYC).", "r²SCAN single point (9 atoms, 375 k-points): 19 s on 4 vCPUs (AMD EPYC).", "Together these used 7.7 vCPU-minutes."]}}